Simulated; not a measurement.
{"formula": "Ca4Ga3Al", "space_group": "Pmm2", "property": "relaxed structure and formation energy", "method": {"name": "r²SCAN", "program": "dft", "known_error": "On alloys and other crystals with few anions or none in our tests, it missed measured formation enthalpies by 0.05 eV per atom and volumes by 1.5% on average. Its competing phases and elements may have used any of our builds. Put on one zero, their energies agreed within 0.13 meV per atom in nine of ten, but about one magnetic run in fifty ended in another state."}, "notes": ["A learned potential took the relaxation's first steps, and DFT finished it. No distortion of lower symmetry was looked for, except any that an order of spins or orbitals brings, so the crystal may be unstable against one.", "The hull is built from a list of measured and predicted phases of these elements, in the same method. Most of those were relaxed by a learned potential and then loosely by DFT, which in a few left the potential's cell as it was.", "The states at the Fermi level are averaged over about 0.1 eV.", "A label such as Ca1 counts that element's sites, in the structure's order.", "The formation energy is relative to fcc Ca, α-Ga and fcc Al.", "Our list of phases has no other structure of this formula, so none was compared."], "values": {"formation_energy_eV_per_atom": -0.468, "energy_above_hull_meV_per_atom": 18, "cohesive_energy_eV_per_atom": 3.02, "band_gap_eV": 0.0, "states_at_fermi_level_per_eV_per_atom": 0.45, "unenhanced_sommerfeld_coefficient_mJ_per_K2_per_mol_of_atoms": 1.05, "density_g_per_cm3": 3.14, "volume_Å3_per_atom": 26.2, "magnetic_order": "none", "dimensions_of_bonding": 3, "is_polar": true, "nearest_neighbours_Å": {"Ga–Al": 2.65, "Ga–Ga": 2.68, "Ca–Ga": 3.14, "Ca–Al": 3.18}, "neighbours": {"Ca1": "4 Al at 3.18 Å, 3 Ga (2 at 3.24 and 1 at 3.30 Å) and 4 Ca at 3.86 Å", "Ca2": "5 Ga (4 at 3.16 and 1 at 3.27 Å), 2 Al at 3.20 Å and 4 Ca at 3.84 Å", "Ca3": "7 Ga (4 at 3.14, 2 at 3.18 and 1 at 3.34 Å) and 4 Ca at 3.84 Å", "Ca4": "6 Ga (4 at 3.14 and 2 at 3.18 Å), 1 Al at 3.43 Å and 6 Ca (4 at 3.86 and 2 at 3.97 Å)", "Ga1 and Ga2": "2 Ga at 2.68 Å (110° apart) and 7 Ca at 3.14 to 3.30 Å", "Ga3": "2 Al at 2.65 Å (112° apart) and 7 Ca (4 at 3.16, 2 at 3.24 and 1 at 3.34 Å)", "Al": "2 Ga at 2.65 Å (112° apart) and 7 Ca (4 at 3.18, 2 at 3.20 and 1 at 3.43 Å)"}, "lowest_mixture_of_other_formulas": [{"formula": "Ca8Ga7", "space_group": "P2_13", "share_of_atoms": 0.79, "formation_energy_eV_per_atom": -0.519, "structure_is_by_analogy": true}, {"formula": "CaAl2", "space_group": "Fd-3m", "share_of_atoms": 0.188, "formation_energy_eV_per_atom": -0.363, "structure_is_from": "the Materials Project"}, {"formula": "Ca28Ga11", "space_group": "Imm2", "share_of_atoms": 0.023, "formation_energy_eV_per_atom": -0.362, "structure_is_from": "the Materials Project"}], "energy_above_that_mixture_meV_per_atom": 18}, "structure": {"cell": {"a": 4.124, "b": 4.393, "c": 11.569}, "sites": [["Ca", "1a", 0, 0, 0], ["Ca", "1b", 0, 0.5, 0.3], ["Ca", "1c", 0.5, 0, 0.5052], ["Ca", "1d", 0.5, 0.5, 0.7915], ["Ga", "1a", 0, 0, 0.7149], ["Ga", "1b", 0, 0.5, 0.5824], ["Ga", "1c", 0.5, 0, 0.2164], ["Al", "1d", 0.5, 0.5, 0.088]], "relaxed_in": "r²SCAN", "before_relaxation": {"source": "a calculated one from the Alexandria database", "space_group": "Pmm2", "cell": {"a": 4.197, "b": 4.406, "c": 11.543}, "sites": [["Ca", "1a", 0, 0, 0], ["Ca", "1b", 0, 0.5, 0.2977], ["Ca", "1c", 0.5, 0, 0.5037], ["Ca", "1d", 0.5, 0.5, 0.7917], ["Ga", "1a", 0, 0, 0.7143], ["Ga", "1b", 0, 0.5, 0.5814], ["Ga", "1c", 0.5, 0, 0.2152], ["Al", "1d", 0.5, 0.5, 0.0862]]}}, "notes_on_the_results": {"notes": ["The relaxed crystal is itself among the listed phases, one from Alexandria.", "No moments survive from a start with parallel spins."]}, "run_times": {"relaxation_and_ground_state": ["The learned potential PET-MAD, first guess at the structure, which DFT may not use (8 atoms): 16 s on 4 vCPUs (AMD EPYC).", "r²SCAN single point, 4 runs (8 atoms): from 13 s (168 k-points, light settings) to 36 s (50 k-points, spin-polarised) on 4 vCPUs (Intel Xeon), summing to 1.7 min.", "r²SCAN relaxation (8 atoms, 196 k-points, 10 steps): 23 s on 16 vCPUs (AMD EPYC).", "r²SCAN single point with band energies (8 atoms, 240 k-points, bands at 207 k-points): 11 s on 16 vCPUs (AMD EPYC).", "Together these used 17 vCPU-minutes."]}}